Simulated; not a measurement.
{"formula": "La3Ga3Ge2", "space_group": "Cmcm", "property": "orbital make-up of the electronic states", "method": {"name": "r²SCAN, with Löwdin's projections of the states", "program": "our DFT code", "known_error": "In our tests on 61 crystals, our DFT code and VASP agreed within 0.05 eV on a centre and 1 point on a share nine times in ten, but another choice of orbitals often changes a share by 10 to 60% of itself, and typically moves a centre by 0.1 eV, or by 0.3 for an early metal's d and 0.7 for a metal's p."}, "notes": ["Our DFT code projects the states on free atoms' orbitals, made orthogonal by Löwdin's method, and our own script averages over energy, so counts and shares are approximate.", "A shell's centre is the mean energy of the middle 80% of its filled states, over all its element's atoms, and its marks are the means around their 10% and 90% points. Its count includes its share of the bonds, so a formally empty shell has one too.", "Energies are from the Fermi level, and states are counted down to −12 eV, or −17 for La 5d, Ga 4s, Ga 4p, Ge 4s and Ge 4p. A shell may have gaps between its marks, so its centre is a mean and needn't be a level. Weight in a distant band can pull a mark far out, and the centre too.", "Densities of states are of both spins, and are converged to about 5%, except beside narrow peaks and in dips. Those at the Fermi level are averaged over about 0.1 eV, so beside a steep edge they take in its tail.", "The rest of the states lies in shells that aren't named, such as most elements' outer s, or in no orbital, as between the atoms. Most metals' empty p shells aren't projected on, so their neighbours' counts and shares take in part of that weight.", "The d shell of La is wide enough to take in part of the neighbours' states, so its weight in the filled states and at the Fermi level can be too high.", "The f shell of La is empty in the free atom, so its count is mixed in from other states, and its weight in the filled states and at the Fermi level depends much on the projection."], "structure": {"cell": {"a": 4.2, "b": 11.671, "c": 16.248}, "sites": [["La", "4c", 0, 0.0554, 0.25], ["La", "8f", 0, 0.3478, 0.0892], ["Ga", "4c", 0, 0.7873, 0.25], ["Ga", "8f", 0, 0.0541, 0.063], ["Ge", "8f", 0, 0.3537, 0.617]], "relaxed_in": "r²SCAN", "starting_structure": "a calculated one from the Alexandria database"}, "values": {"filled_shells": {"La 5d": {"electrons_per_atom": 2.1, "centre_eV": -2.04, "lower_mark_eV": -7.1, "upper_mark_eV": -0.3}, "La 4f": {"electrons_per_atom": 0.1, "centre_eV": -1.71, "lower_mark_eV": -5.2, "upper_mark_eV": -0.2}, "Ga 4s": {"electrons_per_atom": 1.1, "centre_eV": -6.62, "lower_mark_eV": -9.7, "upper_mark_eV": -3.1}, "Ga 4p": {"electrons_per_atom": 2.1, "centre_eV": -2.68, "lower_mark_eV": -7.8, "upper_mark_eV": -0.7}, "Ge 4s": {"electrons_per_atom": 1.2, "centre_eV": -8.88, "lower_mark_eV": -10.1, "upper_mark_eV": -4.8}, "Ge 4p": {"electrons_per_atom": 2.8, "centre_eV": -2.84, "lower_mark_eV": -6.4, "upper_mark_eV": -1.3}}, "states_at_the_fermi_level_per_eV_per_atom": 0.5, "mean_states_per_eV_per_atom_in_ranges_from_the_fermi_level": {"−1.5 to 0 eV": 0.48, "−0.3 to 0 eV": 0.38, "0 to 0.3 eV": 0.57, "0 to 1.5 eV": 0.66}, "shares_at_the_fermi_level_percent": {"La 5d": 60, "Ga 4p": 18, "Ge 4p": 8, "La 4f": 6, "Ga 4s": 2, "Ge 4s": 2, "the rest": 5}, "states_at_the_fermi_level_per_eV_per_atom_of_its_element": {"La 5d": 0.8, "La 4f": 0.085, "Ga 4s": 0.025, "Ga 4p": 0.24, "Ge 4s": 0.031, "Ge 4p": 0.15}}, "ground_state": {"method": "r²SCAN", "program": "our DFT code", "energy_above_hull_meV_per_atom": 68, "magnetic_order": "none"}, "notes_on_the_results": {"notes": ["Within 1.5 eV of the Fermi level the density of states, per eV and atom and averaged over about 0.1 eV, is highest (1.00) at the upper end of that range. Within 1.5 eV of the Fermi level it is lowest (0.34) at −0.25 eV."]}, "run_times": {"this_property": ["Our DFT code, r²SCAN single point with density of states (16 atoms, 243 k-points, 1,156-point k-mesh for the density of states): 2.0 min on 16 vCPUs (Intel Xeon)."]}}